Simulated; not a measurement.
{"fragment": "Cp", "formula": "C5H5", "covered_by": "CH3*, 6 in the cell, or 5.2 a nm²", "abbreviations": {"Cp": "cyclopentadienyl, C5H5"}, "face": "NiSi₂(111)", "about": "Part of a network of reactions for the thermal atomic layer deposition of NiSi2 on itself. The slab was cut from the crystal at rev-vdW-DF2's lattice (a = 5.437 Å), and is 10.9 Å thick, with its lowest 50% of atoms held and Si outermost. In rev-vdW-DF2 it had the lowest surface energy of 18 endings of 9 low-index faces that aren't polar, each in its smallest cell, at chemical potentials midway between those of the film's equilibria with its two neighbouring solids. In rev-vdW-DF2's tests of this slab with Cl, CO and an adatom, a finer k-mesh than the energies' moved an energy of adsorption by up to 0.02 eV (2.5%), a wider cell (where the site was the same) by 0.009 eV (1.1%), and more held layers by 0.01 eV (1.2%), where the percentages are of those energies' mean size.", "method": "Plane-wave PAW DFT in our DFT code. rev-vdW-DF2 made the structures and vibrations, from starts that learned potentials proposed, and r²SCAN+rVV10, optB88-vdW and RPBE are single points on those structures. optB88-vdW is close kin to rev-vdW-DF2, so their agreement shows little. RPBE has no dispersion, so it binds large fragments too weakly, to the slab and to each other. A star marks what is adsorbed. Energies are electronic, with no zero-point energy unless they say so. PET-MAD ran with D3 dispersion. The slab is Ni36Si72, with its lowest 54 atoms held, in a cell of 1.15 nm² by 27.5 Å, with a dipole correction. Its k-mesh is 2×2 shifted for structures and 3×3 shifted for energies, which are extrapolated from a Gaussian smearing of 0.2 eV. Each energy had a search for lower electronic states. rev-vdW-DF2's also tested for a magnet, and the other methods have spin only where it found one. In a bond or a structure the slab's atoms are marked (s) and the layer's (l), and z is from the slab's highest atom under the layer alone. Atoms count as bonded within 1.22 times the sum of their covalent radii plus 0.1 Å, and hollows of different stacking aren't told apart. Wavenumbers are with the slab held still, so by the reduced mass the stretch of a bond to one of its atoms is too low, by up to about half where that atom is much the lighter. The layer is held still too, so the stretch of a heavy atom's bond to one of its light atoms can be several times too low. The layer's copies are spectators, and whatever the equation names is added to them. Every structure has that same count, which stay whole on the slab but are arranged anew, and its energy is taken against the layer alone, as its own search arranged it, which needn't be the lowest way. What is added can squeeze the spectators into the rest of a small cell, which can cost more than on a wide face at this coverage. Only a metal atom that is added, bare or in a complex, may bond to spectators, and not if one of its ligands is their like. Any other bond to one counts as another species, and so as another step. Whether such a layer would form, or last at a process's temperature, isn't tested here.", "the_layer_alone_in_rev-vdW-DF2": {"copies_by_their_bonds": {"C to 1 Si": 6}}, "known_errors": ["Against 9 binding energies of H, O and small molecules on Ru, Rh and Ir, derived from measurements, the mean absolute error was 0.33 eV (29% of the mean size) in rev-vdW-DF2, 0.49 (43%) in r²SCAN+rVV10, 0.33 (29%) in optB88-vdW and 0.29 (25%) in RPBE. In rev-vdW-DF2, all of them were too strong. RPBE's error is mostly that of NH₃ and two alkanes, which it binds too weakly or not at all. In rev-vdW-DF2, 7 differences between them of over 0.2 eV (0.61 on average) were 25% off, and 100% had the right sign. So rev-vdW-DF2 missed our pass mark (0.2 eV and 25%, with differences under 50% off and 85% right in sign). Trends between faces are barely tested. No measured case had a halogen, a precursor or a large ligand, or was on Mo or a compound.", "That check is of clean faces. Among spectators only two values were checked, water's binding among O on Ru and CO's barrier to burning among O on Rh (with 0.44 of a layer, against the measured 0.5), and the mean absolute error was 0.18 eV (20% of the mean size) in rev-vdW-DF2, 0.33 (37%) in r²SCAN+rVV10, 0.18 (21%) in optB88-vdW and 0.27 (30%) in RPBE. These are too few for a pass.", "A lower arrangement may exist. A fragment that is no step's reactant has seldom had such a start.", "Of 161 random states and tops on covered faces, a search twice as long from another seed found one lower by over 0.1 eV for 29 (18%), by 1.12 eV at most, and only a higher one for 25. It found one for 1 of the 2 that had none.", "In 14 random cases with no spin in the narrower cells, VASP's r²SCAN+rVV10 gave the saddles' heights over their two ends within 0.008 eV of this program's on average (1.0% of their mean size), and 0.04 eV at worst."], "search": "The learned potential PET-MAD relaxed 65 starts, and then 32 changes to the lowest. Another learned potential relaxed the lowest again. DFT relaxed 5 of the proposed structures.", "reaction": "5 CH4(g) → (Cp)* + 7.5 H2(g)", "its_energy_eV": {"covered": {"rev-vdW-DF2": 5.79, "r²SCAN+rVV10": 6.45, "optB88-vdW": 5.67, "RPBE": 7.4, "range": "1.73 eV, 27% of their mean size (0.78 eV without RPBE)", "signs": "agree"}, "clean": {"rev-vdW-DF2": 5.19, "r²SCAN+rVV10": 5.86, "optB88-vdW": 5.1, "RPBE": 6.52}}, "rise_from_the_clean_face_eV": {"rev-vdW-DF2": 0.61, "r²SCAN+rVV10": 0.59, "optB88-vdW": 0.57, "RPBE": 0.88, "range": "0.31 eV, 47% of their mean size (0.04 eV without RPBE)", "signs": "agree"}, "in_rev-vdW-DF2": {"bonded": "C to 1 Si", "bonded_on_the_clean_face": "C to 1 Si", "bonds_to_the_slab_Å": {"C5–Si(s)": [1.98]}, "own_bonds_Å": {"C1–C3": 1.36, "C3–C5": 1.49, "C5–C7": 1.49, "C1–C9": 1.45, "C7–C9": 1.36}, "bader_charge_e": -0.61, "bader_charges_e": {"C1": -0.04, "C3": -0.06, "C5": -0.56, "C7": -0.06, "C9": -0.04}, "work_function_eV": {"the_layer_alone": 4.17, "with_it": 4.16}, "to_the_nearest_spectators_Å": ["H8–H(l) 2.24", "H8–H(l) 2.40", "C9–H(l) 2.47"], "structure_Å": "C1 0.00 0.00 3.59; H2 0.45 0.80 4.17; C3 -0.83 0.16 2.51; H4 -1.17 1.10 2.09; C5 -1.20 -1.18 1.99; H6 -2.29 -1.34 1.96; C7 -0.52 -2.13 2.91; H8 -0.61 -3.21 2.85; C9 0.18 -1.42 3.84; H10 0.78 -1.84 4.65; Si(s) -0.83 -1.36 0.06; H(l) 0.31 -5.19 2.33; H(l) -2.88 -3.78 2.34; H(l) 2.00 -1.76 2.21"}, "run_times": ["a search for a fragment's layers with the learned potential PET-MAD (180 atoms): 7,710 s on 16 vCPUs (AMD EPYC).", "anneals by molecular dynamics, and relaxations with a learned potential, and not DFT (132 atoms): 97 s on one shared H100.", "relaxations with a learned potential, and not DFT, 2 runs (132 to 142 atoms): 1 s each on one shared H100.", "rev-vdW-DF2 relaxation of a slab in our DFT code, 8 runs (132 to 142 atoms): 87 to 679 s each on 16 vCPUs (AMD EPYC, Intel Xeon).", "rev-vdW-DF2 single point on a slab in our DFT code, with a search for lower electronic states, 3 runs (132 to 142 atoms): 97 to 976 s each on 16 vCPUs (AMD EPYC, Intel Xeon).", "a search for a fragment's poses with the learned potential PET-MAD (118 atoms): 851 s on 16 vCPUs (AMD EPYC).", "a search for a fragment's poses among spectators with the learned potential PET-MAD (142 atoms): 595 s on 16 vCPUs (Intel Xeon).", "r²SCAN+rVV10 single point on a slab in our DFT code, with a search for lower electronic states, 2 runs (132 to 142 atoms): 200 to 438 s each on 16 vCPUs (AMD EPYC, Intel Xeon).", "optB88-vdW single point on a slab in our DFT code, with a search for lower electronic states, 2 runs (132 to 142 atoms): 65 to 85 s each on 16 vCPUs (AMD EPYC).", "RPBE single point on a slab in our DFT code, with a search for lower electronic states, 2 runs (132 to 142 atoms): 46 to 65 s each on 16 vCPUs (AMD EPYC).", "rev-vdW-DF2 force constants of an adsorbate by finite differences in our DFT code, 2 runs (142 atoms): 546 to 582 s each on 16 vCPUs (AMD EPYC)."]}